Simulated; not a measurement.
{"formula": "Rb2ThBr2Cl4", "space_group": "I4/mmm", "property": "orbital make-up of the electronic states", "method": {"name": "r²SCAN+rVV10, with Löwdin's projections of the states", "program": "our DFT code", "known_error": "In our tests on 61 crystals, our DFT code and VASP agreed within 0.05 eV on a centre and 1 point on a share nine times in ten, but another choice of orbitals often changes a share by 10 to 60% of itself, and typically moves a centre by 0.1 eV, or by 0.3 for an early metal's d and 0.7 for a metal's p."}, "notes": ["Our DFT code projects the states on free atoms' orbitals, made orthogonal by Löwdin's method, and our own script averages over energy, so counts and shares are approximate.", "A shell's centre is the mean energy of the middle 80% of its filled states, over all its element's atoms, and its marks are the means around their 10% and 90% points. Its count includes its share of the bonds, so a formally empty shell has one too.", "Energies are from the valence-band top, and states are counted down to −12 eV, or −17 for Rb 4p, Th 6d, Br 4p and Cl 3p. A shell may have gaps between its marks, so its centre is a mean and needn't be a level. Weight in a distant band can pull a mark far out, and the centre too.", "The shares of the highest filled and the lowest empty state are means over any states that are degenerate with them. Those within 0.3 eV can differ, since a flatter band nearby can outweigh that state.", "In reality the 5f states of Th are much changed by spin–orbit coupling and by correlation, which are left out, so their figures are only a rough guide.", "The rest of the states lies in shells that aren't named, such as most elements' outer s, or in no orbital, as between the atoms. Most metals' empty p shells aren't projected on, so their neighbours' counts and shares take in part of that weight.", "The d shell of Th is wide enough to take in part of the neighbours' states, so its weight in the filled states can be too high.", "The f shell of Th is empty in the free atom, so its count is mixed in from other states, and its weight in the filled states depends much on the projection.", "r²SCAN puts the empty f levels of Th too low, so their share of the lowest empty states can be too high.", "These states are calculated without spin–orbit coupling, which would split Br 4p, Rb 4p, Th 5f and Th 6d.", "The remaining notes are on the crystal's structure and ground state.", "The gap of a halide in r²SCAN+rVV10 is typically 25 to 35% too narrow, by our tests.", "With spin–orbit coupling a gap in r²SCAN+rVV10 is usually too narrow, so it needn't be nearer the real one than the gap without."], "structure": {"cell": {"a": 7.426, "c": 10.864}, "sites": [["Rb", "4d", 0, 0.5, 0.25], ["Th", "2a", 0, 0, 0], ["Br", "4e", 0, 0, 0.2615], ["Cl", "8h", 0.2536, 0.2536, 0]], "relaxed_in": "r²SCAN+rVV10", "starting_structure": "a calculated one from the Alexandria database"}, "values": {"filled_shells": {"Rb 4p": {"electrons_per_atom": 6.0, "centre_eV": -9.09, "lower_mark_eV": -9.1, "upper_mark_eV": -9.1}, "Th 6d": {"electrons_per_atom": 2.2, "centre_eV": null, "lower_mark_eV": null, "upper_mark_eV": -1.2}, "Th 5f": {"electrons_per_atom": 0.7, "centre_eV": -0.82, "lower_mark_eV": -1.5, "upper_mark_eV": -0.3}, "Br 4p": {"electrons_per_atom": 5.5, "centre_eV": -0.83, "lower_mark_eV": -2.0, "upper_mark_eV": -0.2}, "Cl 3p": {"electrons_per_atom": 5.5, "centre_eV": -1.37, "lower_mark_eV": -2.3, "upper_mark_eV": -0.5}}, "shares_within_0.3_eV_of_the_valence_band_top_percent": {"Br 4p": 65, "Cl 3p": 30, "Th 5f": 3, "the rest": 2}, "shares_within_0.3_eV_of_the_conduction_band_bottom_percent": {"Th 5f": 93, "Th 6d": 2, "Br 4p": 1, "Cl 3p": 1, "the rest": 3}, "shares_of_the_highest_filled_state_percent": {"Br 4p": 61, "Cl 3p": 39}, "shares_of_the_lowest_empty_state_percent": {"Th 5f": 92, "the rest": 8}}, "ground_state": {"method": "r²SCAN+rVV10", "program": "our DFT code", "energy_above_hull_meV_per_atom": 55, "magnetic_order": "none"}, "notes_on_the_results": {"notes": ["Part of Th 6d lies far down, among the s bands, which pull its lower mark down to −13.5 eV, and can pull its centre too, which comes out at −3.60 eV, so neither is given as a value.", "The highest energy at which Rb 4p holds most of the states is −9.05 eV, and the next band begins 6.25 eV above that."]}, "run_times": {"this_property": ["Our DFT code, r²SCAN+rVV10 single point with density of states (9 atoms, 5×5×5 k-mesh, 10×10×10 k-mesh for the density of states): 9 s on 16 vCPUs (AMD EPYC)."]}}